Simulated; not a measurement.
{"property": "formation energy and charge levels of a defect in a 2D semiconductor or insulator", "host": "monolayer PtS₂ (1T)", "formula": "PtS2", "defect": "a vacancy on a site of Pt beside an adatom of H", "symbol": "v_Pt–H_ad", "series": ["Atoms on a site of Pt, beside an adatom of H, in monolayer PtS₂, with what is put in changing", "Monolayers with a vacancy on the site of a cation beside H as an adatom, with the host changing"], "method": "Plane-wave PAW DFT in our DFT code, on a free-standing monolayer that repeats only in its plane, with no symmetry and no vibrations. r²SCAN+rVV10 made 107 rough relaxations in a cell of 36 sites at one k-point, from different sites, remade bonds, random moves and net spins, and from the lowest neutral shapes among 120 relaxations in a learned potential. The search had no starts from the learned potential PET-MAD. In 3,051 other cases its starts gave a neutral form over 0.1 eV (4% of a typical gap) below the other first starts' in 1.0%, and such a form of another defect in 2.4%. That test covered only neutral states. r²SCAN+rVV10 relaxed the lowest few at each charge in the main cell of 75 sites at Γ, and HSE06, which has no dispersion here, relaxed the lowest few of those, and each charge's shape at the next. r²SCAN+rVV10 also tried HSE06's lowest. rev-vdW-DF2 relaxed only r²SCAN+rVV10's lowest, or failing that HSE06's. Each of these three functionals has its own lattice, which is held. Forces were brought under 0.025 eV/Å. The charges from −2 to +2 were tried. The screened hybrid is a single point on HSE06's structure. It is r²SCAN with a share of exact exchange that follows the sheet's calculated screening, from 7% at short range to 100% at long range. Spin–orbit coupling is only in the values that name it, which are single points with any moment along the normal. Each listed charge's lowest state in the main cell was tested by our DFT code's search for lower electronic states. A charged cell is corrected to a lone defect by our own form of the dielectric-slab correction (after Komsa and others, Phys. Rev. X 4, 031044), with r²SCAN+rVV10's static polarisabilities and the far atoms' potentials.", "lab_check_and_known_error": "This kind missed its lab check for levels, sites and ionisation energies, and passed it for the type of doping. The levels were measured by tunnelling in Mo and W dichalcogenides on substrates, while these sheets are free, and are themselves uncertain by 0.1 to 0.35 eV. With spin–orbit shifts added, HSE06's one-electron levels missed 21 measured depths by 0.30 eV on average (14% of the gap, against a mark of 10%), mostly by being shallower, and ordered 87% of clearly different pairs rightly. Its charge transition levels missed 12 by 0.29 eV (15%), the screened hybrid's by 0.27 (14%), and both ordered only 55% rightly. HSE06 had the measured type of doping in 24 of 26 cases, and the site, shape or spin in 10 of 14, some of them measured on thicker crystals, and two hosts' ionisation energies missed by 3% on average. Before doubtful measurements were set aside those were 25 of 29, 10 of 15 and, for three hosts, 6%. No formation energy was checked against a measurement. In r²SCAN+rVV10, and mostly in Mo and W dichalcogenides, a cell about twice as large moved formation energies and levels by 0.02 eV on average (under 1% of the mean energy or gap), though a shallow carrier's can move by 0.2. In that functional VASP repeated 49 formation energies to 0.02 eV on average (0.7% of their mean size), and 99 levels to under 0.01 eV (0.3% of the gap). In 59 cases from across this kind, a search with three times the starts found an HSE06 state that was over 0.1 eV lower (4% of a typical gap) at 10 of 195 charges, by up to 0.85 eV, though at none in a Mo or W dichalcogenide.", "definitions": "A defect counts as named while its guests stay near their sites and no other atom leaves its own by most of a bond. Other defects of the same atoms, such as swaps, weren't searched in full. Charge transition levels are thermodynamic, between the lowest shapes and spins found at each charge, and include the weakly screened energy of charging a sheet in vacuum. Of the band gaps, only the screened hybrid's and G₀W₀'s have that energy too, so a level just beyond another method's edge (a negative depth) can be inside a free sheet's gap. The screened hybrid's depths can be a few tenths of an eV too large, as its gap is mostly wider than G₀W₀'s and lacks spin–orbit coupling. A substrate or a dielectric would narrow the gap, and make donors and acceptors shallower. A carrier spreads over the cell if its mean weight on the outer half of the atoms is over 60% of that on all. A charge that is only such a carrier isn't counted, and a method that doesn't hold a charge has no value for its levels. A defect that is positive at mid-gap acts as a donor, and one that is negative as an acceptor, while a neutral one may still be a deep trap. There two charges are given where a level lies within 0.1 eV, and a neutral defect's spread carrier counts as given up. The screening length is 2π times the in-plane polarisability. One-electron levels are Kohn–Sham eigenvalues above that method's valence band, aligned by the far atoms with no charge correction. They're among the ten bands on either side of the last filled one, less those that spread over the cell. Without spin or spin–orbit coupling each holds two electrons. HSE06's solid reservoirs have r²SCAN+rVV10's cells, which are scaled to its own minimum unless they hold layers, chains or molecules. In a limit that is rich in one of the host's elements, the monolayer sets the other's, and no further compound is considered. A method in which the monolayer is unstable against its elements has no such limits. Heights count from the bent sheet, and nearest atoms are in Å from the defect's middle, with z along the normal. Moments are Hirshfeld's. A small v is a vacancy.", "notes": ["HSE06 suits metals poorly, so its formation energies that rest on metallic Pt are less sure, though the levels don't rest on that. In HSE06, r²SCAN+rVV10 and rev-vdW-DF2 that metal has a cohesion of about 4.9, 6.1 and 5.9 eV an atom.", "v_Pt–H_ad(+2) fits the model of its charge poorly, so its correction is less sure.", "v_Pt–H_ad(-2) is counted, in r²SCAN+rVV10 and the runs that start from it, with another shape. There: One H lies 1.02 Å beyond the sheet's outer plane of atoms, leaning from its nearest atom, with 1 S at 1.36 Å. A site of Pt is empty, and around it S–S is 3.36 (×2), 3.40, 3.42, 3.47, 3.49, 3.62 (×2), 3.67, 3.88 (×2) and 3.89 Å, against 3.22 and 3.52 Å in the perfect sheet.", "v_Pt–H_ad(-2) fits the model of its charge poorly, so its correction is less sure.", "In the screened hybrid the charge +2 is stable over less than 0.15 eV, which is within the method's error."], "host_values": {"lattice_constants_Å": {"HSE06": [3.525], "r²SCAN+rVV10": [3.524], "rev-vdW-DF2": [3.551]}, "bonds_in_HSE06_Å": {"Pt–S": [2.38]}, "band_gap_eV": {"HSE06": 2.69, "screened hybrid": 3.16, "r²SCAN+rVV10": 2.06, "rev-vdW-DF2": 1.76, "r²SCAN+rVV10 with spin–orbit coupling": 2.02, "G₀W₀ from r²SCAN, on HSE06's structure": 3.03}, "valence_band_from_the_vacuum_eV": {"HSE06": -7.02, "screened hybrid": -7.26, "r²SCAN+rVV10": -6.68, "rev-vdW-DF2": -6.56, "r²SCAN+rVV10 with spin–orbit coupling": -6.6}, "static_screening_length_in_r²SCAN+rVV10_Å": 37.1, "carriers_trapped_by_the_perfect_sheet": {"about": "In the same cells and methods, the sheet with no defect was searched for a pair of holes or of electrons that traps itself, from joined atoms and broken bonds, and in HSE06 for a single carrier, from a few distortions. A positive depth means that they are lower trapped than in the band, and a negative one that the state is metastable. No barrier to trapping was calculated, and none of this was checked against a measurement.", "states": [{"carriers": "an electron", "structure_in_HSE06": "No bond is made or broken. The largest moment is 0.37 μB, on Pt.", "transition": "(0/-1)", "below_the_conduction_band_eV": {"HSE06": -0.29, "screened hybrid": 0.0}}, {"carriers": "a hole", "structure_in_HSE06": "No bond is made or broken. The largest moment is 0.27 μB, on S.", "transition": "(+1/0)", "above_the_valence_band_eV": {"HSE06": -0.38}}]}, "formation_energy_eV_per_formula_unit": {"HSE06": -1.43, "r²SCAN+rVV10": -1.1, "rev-vdW-DF2": -0.99}}, "formation_energy_when_neutral_eV": {"from H₂ gas and fcc Pt": {"HSE06": 4.05, "r²SCAN+rVV10": 3.62, "rev-vdW-DF2": 3.35}, "on the two limits": "They are lower bounds, since a guest's own compounds with the host's elements may form first, which can raise them by several eV.", "Pt-rich, with H from H₂ gas": {"HSE06": 4.05, "r²SCAN+rVV10": 3.62, "rev-vdW-DF2": 3.35}, "S-rich, with H from H₂ gas": {"HSE06": 2.61, "r²SCAN+rVV10": 2.52, "rev-vdW-DF2": 2.35}}, "energy_to_part_it_into_its_two_neutral_defects_eV": {"HSE06": 1.16, "r²SCAN+rVV10": 1.32, "rev-vdW-DF2": 1.28}, "charge_with_the_Fermi_level_at_mid_gap": {"HSE06": "+1 or 0", "screened hybrid": "+1 or 0", "r²SCAN+rVV10": "0", "rev-vdW-DF2": "0"}, "charges_stable_within_the_gap": {"HSE06": [1, 0, -1], "screened hybrid": [2, 1, 0, -1]}, "charge_transition_levels": [{"transition": "(+2/+1)", "from_the_vacuum_eV": {"HSE06": -7.27, "screened hybrid": -7.25, "r²SCAN+rVV10": -7.22, "rev-vdW-DF2": -7.22, "r²SCAN+rVV10 with spin–orbit coupling": -7.22}, "above_the_valence_band_eV": {"HSE06": -0.25, "screened hybrid": 0.01, "r²SCAN+rVV10": -0.54, "rev-vdW-DF2": -0.66, "r²SCAN+rVV10 with spin–orbit coupling": -0.62}, "below_the_conduction_band_eV": {"HSE06": 2.94, "screened hybrid": 3.15, "r²SCAN+rVV10": 2.6, "rev-vdW-DF2": 2.42, "r²SCAN+rVV10 with spin–orbit coupling": 2.64}, "notes_on_the_results": {"caution": ["In HSE06 the perfect sheet's own level for trapped holes is deeper than this one or within 0.2 eV of it, so in this step the defect holds them little better, if at all."]}}, {"transition": "(+1/0)", "from_the_vacuum_eV": {"HSE06": -5.67, "screened hybrid": -5.78, "r²SCAN+rVV10": -5.87, "rev-vdW-DF2": -5.9, "r²SCAN+rVV10 with spin–orbit coupling": -5.9}, "above_the_valence_band_eV": {"HSE06": 1.35, "screened hybrid": 1.49, "r²SCAN+rVV10": 0.81, "rev-vdW-DF2": 0.66, "r²SCAN+rVV10 with spin–orbit coupling": 0.7}, "below_the_conduction_band_eV": {"HSE06": 1.34, "screened hybrid": 1.67, "r²SCAN+rVV10": 1.25, "rev-vdW-DF2": 1.1, "r²SCAN+rVV10 with spin–orbit coupling": 1.32}}, {"transition": "(0/-1)", "from_the_vacuum_eV": {"HSE06": -5.23, "screened hybrid": -5.21, "r²SCAN+rVV10": -5.1, "rev-vdW-DF2": -5.11, "r²SCAN+rVV10 with spin–orbit coupling": -5.1}, "above_the_valence_band_eV": {"HSE06": 1.79, "screened hybrid": 2.05, "r²SCAN+rVV10": 1.58, "rev-vdW-DF2": 1.45, "r²SCAN+rVV10 with spin–orbit coupling": 1.5}, "below_the_conduction_band_eV": {"HSE06": 0.9, "screened hybrid": 1.11, "r²SCAN+rVV10": 0.48, "rev-vdW-DF2": 0.31, "r²SCAN+rVV10 with spin–orbit coupling": 0.52}}, {"transition": "(-1/-2)", "caution": "Some of these results are doubtful; see the notes after them.", "from_the_vacuum_eV": {"HSE06": -3.79, "screened hybrid": -3.91, "r²SCAN+rVV10": -3.98, "rev-vdW-DF2": -4.06, "r²SCAN+rVV10 with spin–orbit coupling": -4.01}, "above_the_valence_band_eV": {"HSE06": 3.22, "screened hybrid": 3.35, "r²SCAN+rVV10": 2.7, "rev-vdW-DF2": 2.51, "r²SCAN+rVV10 with spin–orbit coupling": 2.59}, "below_the_conduction_band_eV": {"HSE06": -0.53, "screened hybrid": -0.19, "r²SCAN+rVV10": -0.63, "rev-vdW-DF2": -0.75, "r²SCAN+rVV10 with spin–orbit coupling": -0.57}, "notes_on_the_results": {"caution": ["In HSE06 and the screened hybrid the perfect sheet's own level for trapped electrons is deeper than this one or within 0.2 eV of it, so in this step the defect holds them little better, if at all. At the charge -2, r²SCAN+rVV10 has another shape or spin than HSE06, and rev-vdW-DF2 starts from that. At the charge -2 the same atoms were 0.2 eV lower as another defect, in r²SCAN+rVV10's rough search, which isn't counted."]}}], "agreement_of_the_methods": "HSE06, r²SCAN+rVV10 and rev-vdW-DF2 agree on the sign of the formation energy from the elements, and span 0.70 eV, or 17% of the largest. HSE06, screened hybrid, r²SCAN+rVV10 and rev-vdW-DF2 agree on its charge at mid-gap, though a level lies close to there. From the vacuum, the 4 functionals' (+2/+1) levels span 0.05 eV, or 2% of HSE06's gap. From the vacuum, the 4 functionals' (+1/0) levels span 0.23 eV, or 9% of HSE06's gap. From the vacuum, the 4 functionals' (0/-1) levels span 0.13 eV, or 5% of HSE06's gap. From the vacuum, the 4 functionals' (-1/-2) levels span 0.27 eV, or 10% of HSE06's gap.", "states": [{"charge": 2, "method": "HSE06", "net_spin_μB": 1, "structure": "One H lies 1.25 Å beyond the sheet's outer plane of atoms, leaning from its nearest atom, with 1 S at 1.35 Å. A site of Pt is empty, and around it S–S is 2.11 (×2), 3.16, 3.19, 3.35 (×2), 3.38 (×2), 3.49 (×2) and 3.56 (×2) Å, against 3.19 and 3.53 Å in the perfect sheet. Of the host's atoms, these have drawn together: S–S from 3.19 to 2.11 Å (×2). The sheet bends by 0.3 Å across the cell.", "largest_moments_μB": ["S 0.76", "Pt 0.06", "Pt 0.06"], "Bader_charges_e": ["H +0.06"], "one_electron_levels_in_the_gap_eV": {"HSE06": ["2.10: up, empty, 67% on S, 32% on Pt", "2.44: up, empty, 64% on S, 36% on Pt", "2.59: up, empty, 62% on S, 38% on Pt", "1.13: down, empty, 85% on S, 14% on Pt", "2.12: down, empty, 67% on S, 32% on Pt", "2.45: down, empty, 63% on S, 37% on Pt", "2.60: down, empty, 62% on S, 38% on Pt"], "r²SCAN+rVV10 with spin–orbit coupling": ["0.43: empty", "1.40 (×2): empty", "1.74 (×2): empty", "1.89 (×2): empty", "1.96 (×3): empty"]}, "charge_correction_eV": 3.24, "nearest_atoms": ["H -1.40 -0.81 2.70", "S -0.51 -0.29 1.82", "S 1.58 -0.91 -0.71", "S 0.00 1.83 -0.71", "S 1.24 2.56 0.82", "S 2.84 -0.20 0.82", "S 3.41 1.97 -1.70", "S -3.88 -0.15 1.38", "S -2.07 -3.28 1.38", "Pt -0.27 -2.18 0.36", "Pt -2.03 0.86 0.36", "Pt 4.83 0.78 -0.26", "Pt 3.09 3.80 -0.26", "S -1.98 -1.14 -0.91"], "next_states_found": [{"higher_by_eV": {"HSE06": 0.13}, "net_spin_μB": 1, "structure": "One H lies 1.79 Å along the normal and 1.07 Å sideways from a site of Pt, with 1 S at 1.35 Å. From it, that site's other neighbours are 5 S at 2.66 (×2), 3.10 (×2) and 4.97 Å. Of the host's atoms, these have drawn together: S–S from 3.19 to 2.11 Å (×2). The sheet bends by 0.4 Å across the cell."}]}, {"charge": 1, "method": "HSE06", "net_spin_μB": 0, "structure": "One H lies 1.22 Å beyond the sheet's outer plane of atoms, leaning from its nearest atom, with 1 S at 1.35 Å. A site of Pt is empty, and around it S–S is 2.10 (×2), 3.16, 3.18, 3.35 (×2), 3.39 (×2), 3.50 (×2) and 3.58 (×2) Å, against 3.19 and 3.53 Å in the perfect sheet. Of the host's atoms, these have drawn together: S–S from 3.19 to 2.10 Å (×2). The sheet bends by 0.3 Å across the cell.", "Bader_charges_e": ["H +0.04"], "one_electron_levels_in_the_gap_eV": {"HSE06": ["0.63: filled, 86% on S, 14% on Pt", "2.17: empty, 67% on S, 32% on Pt", "2.49: empty, 63% on S, 37% on Pt", "2.62: empty, 61% on S, 39% on Pt"], "r²SCAN+rVV10 with spin–orbit coupling": ["0.61 (×2): filled", "1.45 (×2): empty", "1.77 (×2): empty", "1.91 (×4): empty", "1.94 (×2): empty"]}, "charge_correction_eV": 0.85, "nearest_atoms": ["H -1.41 -0.81 2.64", "S -0.50 -0.29 1.80", "S 1.60 -0.90 -0.74", "S 0.02 1.84 -0.74", "S 1.26 2.57 0.80", "S 2.85 -0.19 0.80", "S -2.06 -3.27 1.35", "S -3.86 -0.14 1.35", "Pt -0.25 -2.17 0.33", "Pt -2.01 0.87 0.33", "S 3.46 2.00 -1.71", "Pt 4.85 0.78 -0.24", "Pt 3.10 3.81 -0.24", "S -1.96 -1.13 -0.94", "Pt -0.42 4.01 0.04", "Pt 3.27 -2.37 0.04"], "next_states_found": [{"higher_by_eV": {"HSE06": 0.06}, "net_spin_μB": 0, "structure": "One H lies 1.74 Å along the normal and 1.04 Å sideways from a site of Pt, with 1 S at 1.35 Å. From it, that site's other neighbours are 5 S at 2.62 (×2), 3.06 (×2) and 4.94 Å. Of the host's atoms, these have drawn together: S–S from 3.19 to 2.10 Å (×2). The sheet bends by 0.3 Å across the cell."}]}, {"charge": 0, "method": "HSE06", "net_spin_μB": 1, "structure": "One H lies 1.16 Å beyond the sheet's outer plane of atoms, leaning from its nearest atom, with 1 S at 1.35 Å. A site of Pt is empty, and around it S–S is 2.09, 2.81, 3.30 (×3), 3.34 (×2), 3.43, 3.45, 3.54, 3.66 and 3.81 Å, against 3.19 and 3.53 Å in the perfect sheet. Of the host's atoms, these have drawn together: S–S from 3.19 to 2.09 Å. The sheet bends by 0.3 Å across the cell.", "largest_moments_μB": ["S 0.45", "S 0.37"], "Bader_charges_e": ["H +0.02"], "one_electron_levels_in_the_gap_eV": {"HSE06": ["0.49: up, filled, 89% on S, 11% on Pt", "0.82: up, filled, 84% on S, 16% on Pt", "2.36: up, empty, 64% on S, 36% on Pt", "0.30: down, filled, 78% on S, 22% on Pt", "0.79: down, filled, 87% on S, 13% on Pt", "2.09: down, empty, 81% on S, 19% on Pt", "2.41: down, empty, 66% on S, 34% on Pt"], "r²SCAN+rVV10 with spin–orbit coupling": ["0.14: filled", "0.20: filled", "0.53 (×2): filled", "0.58: filled", "1.05: empty", "1.75 (×2): empty"]}, "nearest_atoms": ["H -1.41 -0.78 2.55", "S -0.52 -0.26 1.68", "S 1.59 -0.89 -0.77", "S 2.81 -0.20 0.78", "S -0.31 1.78 -0.96", "S 1.41 2.78 1.02", "S -3.93 -0.22 1.37", "S -2.07 -3.28 1.32", "S 3.43 2.01 -1.64", "Pt -2.10 0.82 0.24", "Pt -0.27 -2.18 0.27", "Pt 4.83 0.77 -0.22", "Pt 3.14 3.83 -0.16", "Pt -0.38 3.90 0.04", "S -2.02 -1.19 -1.00", "Pt 3.24 -2.37 0.02"], "next_states_found": [{"higher_by_eV": {"HSE06": 0.04}, "net_spin_μB": 1, "structure": "One H lies 1.06 Å beyond the sheet's outer plane of atoms, leaning from its nearest atom, with 1 S at 1.35 Å. A site of Pt is empty, and around it S–S is 2.09, 3.27, 3.30, 3.32, 3.41 (×2), 3.45, 3.52, 3.54, 3.61, 3.84 and 3.88 Å, against 3.19 and 3.53 Å in the perfect sheet. Of the host's atoms, these have drawn together: S–S from 3.19 to 2.09 Å. The sheet bends by 0.2 Å across the cell."}, {"higher_by_eV": {"HSE06": 0.25}, "net_spin_μB": 1, "structure": "One H lies 1.18 Å beyond the sheet's outer plane of atoms, leaning from its nearest atom, with 1 S at 1.35 Å. A site of Pt is empty, and around it S–S is 2.15 (×2), 3.05, 3.08, 3.30 (×2), 3.34 (×2), 3.53 (×2) and 3.60 (×2) Å, against 3.19 and 3.53 Å in the perfect sheet. Of the host's atoms, these have drawn together: S–S from 3.19 to 2.14 Å and S–S from 3.19 to 2.15 Å. The sheet bends by 0.3 Å across the cell."}]}, {"charge": -1, "method": "HSE06", "net_spin_μB": 0, "structure": "One H lies 1.03 Å beyond the sheet's outer plane of atoms, leaning from its nearest atom, with 1 S at 1.35 Å. A site of Pt is empty, and around it S–S is 2.09, 3.25, 3.29, 3.31, 3.38, 3.44, 3.47, 3.51 (×3), 3.81 and 3.91 Å, against 3.19 and 3.53 Å in the perfect sheet. Of the host's atoms, these have drawn together: S–S from 3.19 to 2.09 Å. The sheet bends by 0.2 Å across the cell.", "Bader_charges_e": ["H -0.01"], "one_electron_levels_in_the_gap_eV": {"HSE06": ["0.08: filled, 81% on S, 19% on Pt", "0.12: filled, 86% on S, 14% on Pt", "0.61: filled, 83% on S, 16% on Pt", "0.88: filled, 89% on S, 11% on Pt", "1.15: filled, 82% on S, 18% on Pt", "2.52: empty, 64% on S, 36% on Pt"], "r²SCAN+rVV10 with spin–orbit coupling": ["0.64 (×2): filled", "0.84 (×2): filled", "1.13 (×2): filled", "1.81 (×2): empty"]}, "charge_correction_eV": 0.79, "nearest_atoms": ["H -1.30 -0.69 2.23", "S -0.52 -0.33 1.19", "S 2.65 1.66 -0.79", "S 1.48 2.37 0.79", "S 1.34 -1.50 -1.20", "S 3.27 -0.54 1.58", "S -0.77 1.78 -1.56", "Pt -2.25 0.67 -0.10", "Pt -0.47 -2.38 0.03", "S -4.01 -0.34 1.20", "S -2.28 -3.38 1.24", "Pt 4.70 0.70 0.18", "Pt -0.40 3.64 -0.18", "Pt 3.06 -2.39 0.14", "Pt 3.12 3.84 -0.02", "S -2.15 2.69 1.10", "S -2.23 -1.39 -1.26"], "next_states_found": [{"higher_by_eV": {"HSE06": 0.17}, "net_spin_μB": 0, "structure": "One H lies 1.26 Å along the normal and 0.97 Å sideways from a site of Pt, with 1 S at 1.37 Å. From it, that site's other neighbours are 5 S at 2.53, 2.55, 2.82, 2.96 and 4.35 Å. Of the host's atoms, these have drawn together: S–S from 3.19 to 2.10 Å. The sheet bends by 0.2 Å across the cell."}, {"higher_by_eV": {"HSE06": 0.21}, "net_spin_μB": 0, "structure": "One H lies 1.13 Å beyond the sheet's outer plane of atoms, leaning from its nearest atom, with 1 S at 1.35 Å. A site of Pt is empty, and around it S–S is 2.09, 3.24, 3.27, 3.32, 3.41 (×3), 3.43, 3.48, 3.51, 3.76 and 3.94 Å, against 3.19 and 3.53 Å in the perfect sheet. Of the host's atoms, these have drawn together: S–S from 3.19 to 2.09 Å. The sheet bends by 0.2 Å across the cell."}]}, {"charge": -2, "method": "HSE06", "net_spin_μB": 1, "structure": "One H lies 1.01 Å beyond the sheet's outer plane of atoms, leaning from its nearest atom, with 1 S at 1.35 Å. A site of Pt is empty, and around it S–S is 2.76, 3.29 (×2), 3.33, 3.41, 3.47, 3.50, 3.60, 3.69, 3.71, 3.75 and 3.94 Å, against 3.19 and 3.53 Å in the perfect sheet.", "largest_moments_μB": ["S 0.45", "S 0.39"], "Bader_charges_e": ["H -0.03"], "one_electron_levels_in_the_gap_eV": {"HSE06": ["0.06: up, filled, 80% on S, 19% on Pt", "0.14: up, filled, 85% on S, 15% on Pt", "0.74: up, filled, 89% on S, 11% on Pt", "0.84: up, filled, 86% on S, 14% on Pt", "1.03: up, filled, 87% on S, 13% on Pt", "1.27: up, filled, 82% on S, 18% on Pt", "0.07 (×2): down, filled, 83% on S, 17% on Pt", "0.37: down, filled, 78% on S, 22% on Pt", "0.90: down, filled, 87% on S, 13% on Pt", "1.01: down, filled, 89% on S, 11% on Pt", "1.29: down, filled, 83% on S, 17% on Pt", "2.42: down, empty, 80% on S, 20% on Pt"], "r²SCAN+rVV10 with spin–orbit coupling": ["0.44: filled", "0.51: filled", "0.61: filled", "0.65: filled", "0.87: filled", "0.94: filled", "1.05: filled", "1.17: filled", "1.23: filled", "1.43: empty"]}, "charge_correction_eV": 3.21, "nearest_atoms": ["H -1.28 -0.71 2.21", "S -0.50 -0.30 1.18", "S 2.91 1.69 -1.00", "S 1.31 2.66 1.02", "S 1.31 -1.52 -1.28", "S 3.24 -0.48 1.45", "S -0.74 1.83 -1.47", "Pt -2.26 0.71 -0.06", "Pt -0.48 -2.36 0.00", "S -4.02 -0.33 1.22", "S -2.29 -3.37 1.24", "Pt 4.74 0.71 0.09", "Pt -0.46 3.72 -0.10", "Pt 3.04 -2.37 0.07", "Pt 3.06 3.79 -0.01", "S -2.24 -1.35 -1.25"], "next_states_found": [{"higher_by_eV": {"HSE06": 0.1}, "net_spin_μB": 1, "structure": "One H lies 1.01 Å beyond the sheet's outer plane of atoms, leaning from its nearest atom, with 1 S at 1.35 Å. A site of Pt is empty, and around it S–S is 3.36 (×2), 3.38 (×2), 3.45 (×2), 3.58, 3.62 (×2), 3.94 and 3.98 (×2) Å, against 3.19 and 3.53 Å in the perfect sheet."}]}], "lowest_neutral_shapes_of_the_search": [{"method": "r²SCAN+rVV10, roughly, in the small cell", "above_the_lowest_eV": 0.0, "net_spin_μB": 1, "structure": "One H lies 1.05 Å beyond the sheet's outer plane of atoms, leaning from its nearest atom, with 1 S at 1.35 Å. A site of Pt is empty, and around it S–S is 2.11, 3.25, 3.29 (×2), 3.36, 3.43, 3.46 (×2), 3.48, 3.59 and 3.80 (×2) Å, against 3.22 and 3.52 Å in the perfect sheet. Of the host's atoms, these have drawn together: S–S from 3.22 to 2.11 Å."}, {"method": "r²SCAN+rVV10, roughly, in the small cell", "above_the_lowest_eV": 0.14, "net_spin_μB": 1, "structure": "One H lies 1.42 Å along the normal and 0.98 Å sideways from a site of Pt, with 1 S at 1.36 Å. From it, that site's other neighbours are 5 S at 2.53, 2.58, 2.89, 2.98 and 4.54 Å. Of the host's atoms, these have drawn together: S–S from 3.22 to 2.13 Å. The sheet bends by 0.2 Å across the cell."}, {"method": "r²SCAN+rVV10, roughly, in the small cell", "above_the_lowest_eV": 0.14, "net_spin_μB": 1, "structure": "One H lies 1.17 Å beyond the sheet's outer plane of atoms, leaning from its nearest atom, with 1 S at 1.35 Å. A site of Pt is empty, and around it S–S is 2.12, 2.86, 3.26, 3.28, 3.30, 3.34, 3.38, 3.46 (×2), 3.52, 3.64 and 3.78 Å, against 3.22 and 3.52 Å in the perfect sheet. Of the host's atoms, these have drawn together: S–S from 3.22 to 2.12 Å. The sheet bends by 0.2 Å across the cell."}, {"method": "r²SCAN+rVV10, roughly, in the small cell", "above_the_lowest_eV": 0.27, "net_spin_μB": 1, "structure": "One H lies 1.71 Å along the normal and 1.04 Å sideways from a site of Pt, with 1 S at 1.36 Å. From it, that site's other neighbours are 5 S at 2.60 (×2), 3.00 (×2) and 4.92 Å. Around a taken site of Pt, S–S has closed from 3.52 to 3.05 Å and S–S has closed from 3.52 to 3.09 Å. Of the host's atoms, these have drawn together: S–S from 3.22 to 2.13 Å (×2). The sheet bends by 0.3 Å across the cell."}], "run_times": ["r²SCAN+rVV10 single point in our DFT code (36 atoms): 13 s on 4 vCPUs (AMD EPYC).", "r²SCAN+rVV10 rough relaxations of the search, up to eight in turn, in our DFT code, 18 runs (36 atoms): 55 to 984 s each on 4 vCPUs (AMD EPYC 9755).", "relaxations with a learned potential, and not DFT (36 atoms): 11 s on one shared H100.", "r²SCAN+rVV10 single point in our DFT code, 7 runs (75 atoms): 23 to 114 s each on 16 vCPUs (AMD EPYC, AMD EPYC 9755).", "r²SCAN+rVV10 relaxation in our DFT code, 15 runs (75 atoms): 74 to 330 s each on 16 vCPUs (AMD EPYC 9755).", "HSE06 single point in our DFT code (75 atoms): 15 s on one H200.", "HSE06 relaxation in our DFT code, 17 runs (75 atoms): 12 to 27 s each on one H100.", "HSE06 search for a lower electronic state in our DFT code, 7 runs (75 atoms): 24 to 37 s each on one H100.", "r²SCAN+rVV10 search for a lower electronic state in our DFT code, 7 runs (75 atoms): 166 to 264 s each on 16 vCPUs (AMD EPYC 9755, Intel Xeon 6975P-C).", "screened hybrid single point in our DFT code (75 atoms): 20 s on one H200.", "screened hybrid single point with a search for a lower electronic state in our DFT code, 5 runs (75 atoms): 33 to 63 s each on one H100.", "rev-vdW-DF2 single point in our DFT code (75 atoms): 38 s on 16 vCPUs (AMD EPYC).", "rev-vdW-DF2 relaxation with a search for a lower electronic state in our DFT code, 5 runs (75 atoms): 96 to 270 s each on 16 vCPUs (AMD EPYC 9755).", "r²SCAN+rVV10 spin–orbit single point in our DFT code (75 atoms): 12 s on one H200.", "r²SCAN+rVV10 spin–orbit single point with a search for a lower electronic state in our DFT code, 5 runs (75 atoms): 14 to 24 s each on one H100."]}